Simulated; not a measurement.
{"formula": "BeZnSi2P4", "space_group": "I-4", "property": "point defect", "of": {"defect": "Zn vacancy"}, "method": {"name": "HSE06 supercell at one k-point, with the atoms held where r²SCAN left them after a search in PBEsol, and corrected for its size", "program": "VASP 6.6.1, with our DFT code for the band gap and the permittivities, and pydefect 0.10.1 for the correction", "known_error": "This sort of defect wasn't checked systematically, but donors' levels deeper than 0.1 eV were 0.3 eV from measured ones on average, and anion vacancies' 0.5 eV."}, "notes": ["Charges from +2 to −2 were calculated, in a supercell of 48 atoms whose images lie 9.8 Å apart. There, at one mean-value k-point, away from Γ, VASP relaxed 17 defect structures with PBEsol, and then, with r²SCAN, the best at each charge that the defect held. A relaxation stops, often at its first step in the second functional, once it is predicted to gain under 4 meV more in the first or 8 meV in the second, and that gain is counted. One that runs out of steps may have up to 50 meV left. The size correction (after Kumagai and Oba) uses a static permittivity of 10.5 to 10.8 by axis.", "At a charge of 0 or above, the vacancy's holes can bond the anions around it in many ways. So further starting structures brought those anions together, or moved one towards the empty site. The most promising new structures, if any, were also relaxed in r²SCAN, and count where it finds them clearly lower. A still lower one isn't ruled out.", "The remaining notes are on the crystal's structure and ground state.", "The gap in r²SCAN is typically 20 to 30% too narrow, by our tests."], "caution": "Some of these results are doubtful; see the notes after them.", "values": {"host_band_gap_eV": 1.97, "stable_charges": [2, -1, -2], "transition_levels": [{"charges": "+2/-1", "above_valence_band_eV": 0.42, "below_conduction_band_eV": 1.55}, {"charges": "-1/-2", "above_valence_band_eV": 0.96, "below_conduction_band_eV": 1.01}]}, "structure": {"cell": {"a": 5.242, "c": 10.356}, "sites": [["Be", "2a", 0, 0, 0], ["Zn", "2c", 0, 0.5, 0.25], ["Si", "2b", 0, 0, 0.5], ["Si", "2d", 0, 0.5, 0.75], ["P", "8g", 0.2372, 0.2519, 0.8803]], "relaxed_in": "r²SCAN", "starting_structure": "a calculated one from the Open Quantum Materials Database"}, "ground_state": {"method": "r²SCAN", "program": "our DFT code", "energy_above_hull_meV_per_atom": 10, "magnetic_order": "none"}, "notes_on_the_results": {"notes": ["VASP then ran HSE06 on five of the defect's structures and on the perfect cell, with the atoms held. Those are the states that were stable in r²SCAN or might become so, and the hybrid hasn't tested any other charge. The valence-band top is the perfect cell's highest level, moved by r²SCAN's step from its k-point to the true top, and the gap of 2.0 eV is HSE06's by our DFT code.", "As the Fermi level rises through the gap, the defect's charge goes from +2 to −1, then −2. (+2/−1) lies 0.42 eV above the valence-band top and 1.55 eV below the conduction-band bottom. It takes more than one electron at once (negative U), and there the charge +1 lies 0.33 eV higher and 0 lies 0.13 eV higher. (−1/−2) lies 0.96 eV above the valence-band top and 1.01 eV below the conduction-band bottom.", "Counting from the valence-band top, the study from r²SCAN's energies, in the same gap, has (+2/−1) at 0.48 eV; (−1/−2) at 0.74 eV. Not all of that study's levels are settled.", "At a charge of −2, its 4 nearest P (at first 2.34 Å away) move about 0.15 Å inwards. At a charge of −1, with one unpaired electron and 57% of the atoms' spin on two P, its 4 nearest P (at first 2.34 Å away) move about 0.1 Å inwards. At a charge of +2, one P atom nearby moves 2.3 Å, into the empty site, and then has 3 P at 2.26 Å.", "At a charge of +2 it has in effect become P on Zn's site beside a vacancy of P. No barrier to that change was calculated, so a plain vacancy may persist, with other levels. Only the nearest neighbours are listed, so longer bonds may be left out."]}, "run_times": {"this_property": ["Our DFT code, r²SCAN single point (8 atoms, 75 k-points): 6 s on 4 vCPUs (AMD EPYC).", "Our DFT code, HSE06 single point with band energies (8 atoms, 75 k-points, bands at 4 k-points): 61 s on 16 vCPUs (AMD EPYC).", "Our DFT code, r²SCAN single point with band energies (8 atoms, 128 k-points, bands at 4 k-points): 9 s on 4 vCPUs (AMD EPYC).", "Our DFT code, r²SCAN DFPT Γ-point phonons, permittivity and Born charges with their ground state (8 atoms, 5×5×5 k-mesh, further k-points of its own for the field's response): 15 s on 16 vCPUs (AMD EPYC).", "pydefect, finite-size charge corrections, 21 runs: 2 to 3 s each on 4 vCPUs (AMD EPYC), summing to 52 s.", "Its runs, timed or not, include those on the perfect crystal, and the semilocal search for the defect's structures."]}}